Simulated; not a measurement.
{"formula": "Y3Rh2Si3", "space_group": "Cmcm", "property": "electric field gradients and quadrupole couplings", "method": {"name": "r²SCAN", "program": "dft", "known_error": "In our tests on 74 crystals, 83 quadrupole couplings of various elements lay typically 10% from the measured ones, and within 25% four times in five, though small ones can be far off."}, "notes": ["The gradients are for atoms at rest. Vzz is the tensor's principal value of largest size. A site's number counts its element's sites in the structure's order."], "caution": "Some of these results are doubtful; see the notes after them.", "values": {"sites": {"Y1": {"Vzz_1e21_V_per_m2": -6.41, "asymmetry": 0.11}, "Y2": {"Vzz_1e21_V_per_m2": 1.11, "asymmetry": 0.52}, "Rh": {"Vzz_1e21_V_per_m2": 4.98, "asymmetry": 0.79, "Vzz_axis": "towards a neighbouring Si"}, "Si1": {"Vzz_1e21_V_per_m2": -2.7, "asymmetry": 0.14}, "Si2": {"Vzz_1e21_V_per_m2": 2.45, "asymmetry": 0.88}}}, "structure": {"cell": {"a": 4.177, "b": 10.655, "c": 13.749}, "sites": [["Y", "4c", 0, 0.1445, 0.25], ["Y", "8f", 0, 0.4203, 0.1136], ["Rh", "8f", 0, 0.2854, 0.5794], ["Si", "4c", 0, 0.8361, 0.25], ["Si", "8f", 0, 0.1117, 0.0396]], "relaxed_in": "r²SCAN", "starting_structure": "a calculated one from the Materials Project"}, "ground_state": {"method": "r²SCAN", "program": "dft", "energy_above_hull_meV_per_atom": 5, "magnetic_order": "none"}, "notes_on_the_results": {"notes": ["By Löwdin's projections, Rh's d orbitals hold 8.37 electrons, and dxy + dx²−y² − (dxz + dyz)/2 − dz² is +0.06, with z along the axis of Vzz. These counts move charge from anions to cations, so they compare only between sites with like neighbours, and to about 0.03 electron. A positive imbalance makes Vzz more positive, but uneven p orbitals, which aren't counted, often outweigh it.", "At Y1, Y2, Si1 and Si2, a coarser mesh of k-points may change the gradient by up to a quarter, or by 0.04 × 10²¹ V/m² where it is small.", "Where the asymmetry is near 1, Vzz's sign and axis say little."]}, "run_times": {"this_property": ["r²SCAN single point with electric field gradients, 2 runs (16 atoms): 8 s (288 k-points) and 19 s (648 k-points) on 16 vCPUs.", "r²SCAN single point (16 atoms, 288 k-points): 11 s on 16 vCPUs (AMD EPYC).", "Together these used 10 vCPU-minutes."]}}